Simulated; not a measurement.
{"formula": "Al2O3", "space_group": "R-3c", "property": "a dopant's or impurity's charge states, levels and formation energy", "of": {"defect": "interstitial Ni"}, "series": ["Guests between the atoms in Al2O3 (R-3c)", "Ni between the atoms in different crystals"], "results": {"r²SCAN": {"method": {"name": "r²SCAN supercell at one k-point, searched from several starting structures in PBEsol, corrected for its size, and set against HSE06's band edges, with the energies of the states that are stable or nearly so from a larger supercell of 190 atoms", "program": "VASP 6.6.1 for the supercells and the alignment of the band edges, and our DFT code for the host's permittivities, gap in HSE06 and competing phases, with our own scripts for the search, the relaxations and the size correction", "known_error": "As it's run here, against 10 measured levels of interstitials (all in Si or Ge), this method was 0.08 eV off on average, or 7% of the gap (18% at worst), where guessing mid-gap is 27% off. Any that it didn't find in the gap (2) count as at its edge. That passed our mark. The tests of the method as it's run here weren't blind: the calculation, and our rules for which values count, were refined after results on those cases had been seen, though nothing was fitted to them. Formation energies were checked only for 8 interstitial 3d metals in Si, and were 0.43 eV (16%) from measured ones on average, and mostly too low.", "formation_energies": "They are VASP's, all lowered by 0.15 eV, which is our DFT code's difference from it on single points at a charge of +2, each with its own elements. That is because VASP's PAW files here are lighter. At a charge of +4 the shifted energy still lies about 0.13 eV above our DFT code's."}, "values": {"host_band_gap_in_HSE06_eV": 8.11, "stable_charges": [4, 3, 2, 1, 0, -2], "transition_levels": [{"charges": "+4/+3", "above_valence_band_eV": 0.49, "below_conduction_band_eV": 7.62}, {"charges": "+3/+2", "above_valence_band_eV": 0.99, "below_conduction_band_eV": 7.12}, {"charges": "+2/+1", "above_valence_band_eV": 4.65, "below_conduction_band_eV": 3.46}, {"charges": "+1/0", "above_valence_band_eV": 5.81, "below_conduction_band_eV": 2.3}, {"charges": "0/-2", "above_valence_band_eV": 7.45, "below_conduction_band_eV": 0.66}], "formation_energy_with_fermi_level_at_valence_band_top_eV": {"+4": -4.34, "+3": -3.85, "+2": -2.86, "+1": 1.79, "0": 7.6, "-1": 15.53, "-2": 22.51}, "formation_energy_with_fermi_level_in_mid_gap_eV": 5.25, "growth_for_these_energies": {"favours_the_defect": "most", "chemical_potentials_from_elements_at_0_K_eV": {"Ni": 0.0}, "in_equilibrium_with": ["elemental Ni"]}, "unpaired_electrons": {"+4": 0, "+3": 1, "+2": 2, "+1": 1, "0": 0, "-2": 0}, "capture_of_a_carrier": {"charge_before": 1, "captures": "hole", "zero_phonon_line_eV": 4.65, "relaxation_energy_eV": 1.45, "mean_phonon_energy_meV": 80, "huang_rhys_factor": 18.0, "classical_barrier_to_nonradiative_capture_eV": 1.77, "emission_peak_if_radiative_eV": 3.2, "emission_width_at_300_K_eV": 0.84}}, "bader_charges": {"method": "Bader's partition of r²SCAN's density in our DFT code, on VASP's structures and spins, in units of e. They are usually much smaller than formal charges.", "by_the_cell's_charge": {"+4": {"guest": 1.44, "nearest_neighbours": [{"element": "O", "count": 6, "mean_charge": -1.43, "in_the_perfect_crystal": -1.73}]}, "+3": {"guest": 1.3, "nearest_neighbours": [{"element": "O", "count": 6, "mean_charge": -1.54, "in_the_perfect_crystal": -1.73}]}, "+2": {"guest": 1.1, "nearest_neighbours": [{"element": "Al", "count": 2, "mean_charge": 2.59, "in_the_perfect_crystal": 2.6}, {"element": "O", "count": 6, "mean_charge": -1.64, "in_the_perfect_crystal": -1.73}]}, "+1": {"guest": 0.55, "nearest_neighbours": [{"element": "Al", "count": 2, "mean_charge": 2.58, "in_the_perfect_crystal": 2.6}, {"element": "O", "count": 6, "mean_charge": -1.68, "in_the_perfect_crystal": -1.73}]}, "0": {"guest": -0.16, "nearest_neighbours": [{"element": "Al", "count": 2, "mean_charge": 2.56, "in_the_perfect_crystal": 2.6}, {"element": "O", "count": 3, "mean_charge": -1.65, "in_the_perfect_crystal": -1.73}]}, "−2": {"guest": -1.39, "nearest_neighbours": [{"element": "Al", "count": 4, "mean_charge": 2.51, "in_the_perfect_crystal": 2.6}, {"element": "O", "count": 3, "mean_charge": -1.7, "in_the_perfect_crystal": -1.73}]}}}, "second_code": {"method": "Our DFT code repeated the stable states in r²SCAN as single points on VASP's structures and spins, with its own PAW files and its own energies of the elements. It then searched each for a lower electronic state, with the spin free and the atoms held. The structures, the band edges, any change in a larger supercell and any hydrogen-like estimate are taken from the first calculation, so those aren't checked.", "levels_above_valence_band": {"(+4/+3)": {"VASP_eV": 0.49, "dft_eV": 0.56, "difference_as_percent_of_the_gap": 0.9}, "(+3/+2)": {"VASP_eV": 0.99, "dft_eV": 1.05, "difference_as_percent_of_the_gap": 0.8}, "(+2/+1)": {"VASP_eV": 4.65, "dft_eV": 4.71, "difference_as_percent_of_the_gap": 0.8}, "(+1/0)": {"VASP_eV": 5.81, "dft_eV": 5.88, "difference_as_percent_of_the_gap": 0.8}, "(0/−2)": {"VASP_eV": 7.45, "dft_eV": 7.44, "difference_as_percent_of_the_gap": -0.1}}, "formation_energy_from_the_elements_in_mid_gap": {"VASP_eV": 5.4, "dft_eV": 5.25, "difference_as_percent": -2.8}, "search_by_charge": {"+4": "It found no state more than 0.05 eV lower.", "+3": "It found no state more than 0.05 eV lower.", "+2": "It found no state more than 0.05 eV lower.", "+1": "It found no state more than 0.05 eV lower.", "0": "It found no state more than 0.05 eV lower.", "−2": "It found no state more than 0.05 eV lower."}}, "g0w0": {"method": "Our DFT code ran G₀W₀ from r²SCAN, without spin–orbit coupling, on the host's own cell, with a k-mesh of 3×3×3, and on the defect's closed shells, with the supercell's 80 sites and one k-point. A closed shell's quasiparticle gives the level with the atoms held, and our own code corrects that for the cell's size, taking its charge as a point. VASP's energy of the relaxation that follows is added where an electron leaves, and subtracted where one arrives. A level that takes several electrons at once is the mean of its steps. These levels weren't converged in the cell's size or checked against measurements, and a d or f level can depend strongly on the functional from which G₀W₀ starts.", "host's_gap_eV": 9.68, "levels": {"(+4/+3)": {"r²SCAN's_level_as_percent_of_HSE06's_gap": 6, "G₀W₀'s_level_above_its_valence_band_eV": 0.94, "as_percent_of_its_gap": 10, "steps": [{"from_charge": 4, "to_charge": 3, "G₀W₀'s_level_with_the_atoms_held_eV": 2.02, "r²SCAN's_relaxation_energy_eV": 1.15, "change_in_a_larger_supercell_eV": 0.07}]}, "(+1/0)": {"r²SCAN's_level_as_percent_of_HSE06's_gap": 72, "G₀W₀'s_level_above_its_valence_band_eV": 6.84, "as_percent_of_its_gap": 71, "steps": [{"from_charge": 0, "to_charge": 1, "G₀W₀'s_level_with_the_atoms_held_eV": 4.74, "r²SCAN's_relaxation_energy_eV": 2.16, "change_in_a_larger_supercell_eV": -0.05}]}, "(0/−2)": {"r²SCAN's_level_as_percent_of_HSE06's_gap": 92, "G₀W₀'s_level_above_its_valence_band_eV": 8.38, "as_percent_of_its_gap": 87, "steps": [{"from_charge": 0, "to_charge": -1, "G₀W₀'s_level_with_the_atoms_held_eV": 10.22, "r²SCAN's_relaxation_energy_eV": 1.17, "change_in_a_larger_supercell_eV": -0.05}, {"from_charge": -2, "to_charge": -1, "G₀W₀'s_level_with_the_atoms_held_eV": 6.14, "r²SCAN's_relaxation_energy_eV": 1.7, "change_in_a_larger_supercell_eV": -0.07}]}}}}, "HSE06": {"method": {"name": "HSE06 supercell at one k-point, with the atoms relaxed from where r²SCAN left them after a search in PBEsol, and corrected for its size, with r²SCAN's changes of energy in a larger supercell of 190 atoms", "program": "Our DFT code, after the semilocal runs in VASP 6.6.1, with our own scripts for the search, the relaxations and the size correction", "known_error": "As it's run here, against 9 measured levels of interstitials (all in Si or Ge), this method was 0.13 eV off on average, or 12% of the gap (28% at worst), where guessing mid-gap is 26% off. Any that it didn't find in the gap (2) count as at its edge. That missed our pass mark, since it lacked over a fifth of the levels. It gave no value for 1 more. The tests of the method as it's run here weren't blind: the calculation, and our rules for which values count, were refined after results on those cases had been seen, though nothing was fitted to them."}, "values": {"host_band_gap_eV": 8.12, "stable_charges": [3, 2, 1, 0, -2], "transition_levels": [{"charges": "+3/+2", "above_valence_band_eV": 0.47, "below_conduction_band_eV": 7.65}, {"charges": "+2/+1", "above_valence_band_eV": 4.51, "below_conduction_band_eV": 3.61}, {"charges": "+1/0", "above_valence_band_eV": 6.19, "below_conduction_band_eV": 1.93}, {"charges": "0/-2", "above_valence_band_eV": 7.4, "below_conduction_band_eV": 0.72}], "capture_of_a_carrier": {"charge_before": 1, "captures": "hole", "zero_phonon_line_eV": 4.51, "relaxation_energy_eV": 1.53, "mean_phonon_energy_meV": 84, "huang_rhys_factor": 18.3, "classical_barrier_to_nonradiative_capture_eV": 1.44, "emission_peak_if_radiative_eV": 2.98, "emission_width_at_300_K_eV": 0.88}}}, "DD-RSH-CAM": {"method": {"name": "DD-RSH-CAM supercell at one k-point, with the atoms relaxed from where r²SCAN left them after a search in PBEsol, and corrected for its size, with r²SCAN's changes of energy in a larger supercell of 190 atoms", "program": "Our DFT code, after the semilocal runs in VASP 6.6.1, with our own scripts for the search, the relaxations and the size correction", "known_error": "As it's run here, against 9 measured levels of interstitials (all in Si or Ge), this method was 0.23 eV off on average, or 20% of the gap (54% at worst), and mostly too high, where guessing mid-gap is 26% off. Any that it didn't find in the gap (2) count as at its edge. That missed our pass mark, since it lacked over a fifth of the levels. It gave no value for 1 more. The tests of the method as it's run here weren't blind: the calculation, and our rules for which values count, were refined after results on those cases had been seen, though nothing was fitted to them."}, "values": {"host_band_gap_eV": 9.99, "stable_charges": [4, 3, 2, 1, -2], "transition_levels": [{"charges": "+4/+3", "above_valence_band_eV": 0.23, "below_conduction_band_eV": 9.76}, {"charges": "+3/+2", "above_valence_band_eV": 0.84, "below_conduction_band_eV": 9.15}, {"charges": "+2/+1", "above_valence_band_eV": 6.76, "below_conduction_band_eV": 3.23}, {"charges": "+1/-2", "above_valence_band_eV": 8.89, "below_conduction_band_eV": 1.1}], "capture_of_a_carrier": {"charge_before": 1, "captures": "hole", "zero_phonon_line_eV": 6.76, "relaxation_energy_eV": 1.53, "mean_phonon_energy_meV": 87, "huang_rhys_factor": 17.6, "classical_barrier_to_nonradiative_capture_eV": 4.47, "emission_peak_if_radiative_eV": 5.23, "emission_width_at_300_K_eV": 0.89}}}}, "agreement": "The functionals r²SCAN, HSE06 and DD-RSH-CAM agree that this defect can turn positive (a donor level) or negative (an acceptor level), but not on its charges: in r²SCAN it is stable at a charge of +4, +3, +2, +1, 0 and −2; in HSE06 at +3, +2, +1, 0 and −2; in DD-RSH-CAM at +4, +3, +2, +1 and −2. A level counts here however deep it is, and needn't dope the crystal. Of the levels that can be compared, (+2/+1) differs most: r²SCAN, HSE06 and DD-RSH-CAM put it 57%, 56% and 68% of the way up their gaps, and differ by 12% of the gap. These results aren't independent: the hybrids start from r²SCAN's structures and spins, or from each other's, and try no other charge, and r²SCAN takes HSE06's band edges.", "formation_energy_from_the_elements_in_mid_gap": {"about": "The guest comes from its element at 0 K, and any atom that it replaces returns to its own, so no compound limits their chemical potentials. The Fermi level is in the middle of HSE06's gap, and each method has its own lowest charge there. The elements have r²SCAN's structures and magnetic orders in each method, but for weak moments and moves worth under 0.05 eV, and any change that r²SCAN found in a larger supercell is added in each. Unless it's noted otherwise, the r²SCAN and rev-vdW-DF2 values are VASP's, shifted by our DFT code's difference from it on single points in r²SCAN. The HSE06 value comes from the same code and supercells as its levels, with no dispersion forces. The rev-vdW-DF2 value comes from single points in VASP on r²SCAN's structures and spins, at each charge within 0.5 eV of the lowest in r²SCAN. HSE06's and rev-vdW-DF2's formation energies haven't been checked against measurements. HSE06's value rests on elemental Ni, and a hybrid is poorly suited to a magnetic metal.", "r²SCAN": {"program": "VASP, shifted towards our DFT code", "charge": 2, "energy_eV": 5.25}, "HSE06": {"program": "our DFT code", "charge": 2, "energy_eV": 4.59, "by_charge_with_fermi_level_at_valence_band_top_eV": {"+3": -4.0, "+2": -3.53, "+1": 0.98, "0": 7.17, "−2": 21.97}}, "rev-vdW-DF2": {"program": "VASP, shifted towards our DFT code", "charge": 2, "energy_eV": 6.05}, "agreement": {"on_the_sign": "they agree", "spread_eV": 1.46, "spread_as_percent_of_the_mean_size": 28}}, "explaining_quantities": {"about": "These are for the first supercell, and the charges that came out stable, except those whose energy is only an estimate. Each functional relaxes from the last one's structure, and stops once it's predicted to gain under 8 meV more (16 in r²SCAN, after its first step), so distances may be a few hundredths of an Å off its own minimum, or still the last one's. One k-point can split bonds that should be equal, by as much as 6% for a soft centre in a narrow gap, and so a splitting of that size doesn't show a real distortion. A guest's move off its site may be false too. Orbitals are Kohn–Sham ones at the supercell's one k-point, which misses the band edges, and count from that functional's own valence-band top with no correction for the cell's charge, so they aren't transition levels. The nearest atoms needn't all be bonded.", "host_band_edges_on_r²SCAN's_structure_with_the_mean_potentials_aligned": {"r²SCAN": {"valence_band_top_eV": 0.0, "conduction_band_bottom_eV": 7.15}, "HSE06": {"valence_band_top_eV": -0.88, "conduction_band_bottom_eV": 7.23}}, "host_static_permittivity_in_r²SCAN_principal_values": [9.4, 9.4, 11.4], "r²SCAN": {"moments_and_shares": "within VASP's atomic spheres", "by_charge": {"+4": {"nearest_atoms_Å": {"O": [1.85, 1.85, 1.85, 1.85, 1.85, 1.85], "Al": [2.29, 2.29]}, "largest_move_of_a_host_atom_Å": 0.37, "the_cell's_moment_μB": 0, "highest_filled_orbital": {"eV": -0.3, "percent_on_the_guest": 0}, "lowest_empty_orbital": {"eV": 1.15, "percent_on_the_guest": 55}}, "+3": {"nearest_atoms_Å": {"O": [1.85, 1.85, 1.9, 1.9, 1.97, 1.97], "Al": [2.27, 2.27]}, "largest_move_of_a_host_atom_Å": 0.34, "the_cell's_moment_μB": 1, "moment_on_the_guest_μB": 0.78, "highest_filled_orbital": {"eV": 0.56, "percent_on_the_guest": 48}, "lowest_empty_orbital": {"eV": 1.27, "percent_on_the_guest": 55}}, "+2": {"no_atom_moved_in_this_functional": true, "nearest_atoms_Å": {"O": [1.97, 1.97, 1.97, 1.97, 1.97, 1.97], "Al": [2.23, 2.23]}, "largest_move_of_a_host_atom_Å": 0.31, "the_cell's_moment_μB": 2, "moment_on_the_guest_μB": 1.54, "highest_filled_orbital": {"eV": 0.76, "percent_on_the_guest": 51}, "lowest_empty_orbital": {"eV": 4.01, "percent_on_the_guest": 81}}, "+1": {"nearest_atoms_Å": {"O": [2.0, 2.01, 2.01, 2.01, 2.13, 2.15], "Al": [2.17, 2.17]}, "largest_move_of_a_host_atom_Å": 0.25, "the_cell's_moment_μB": 1, "moment_on_the_guest_μB": 0.88, "highest_filled_orbital": {"eV": 4.65, "percent_on_the_guest": 86}, "lowest_empty_orbital": {"eV": 5.82, "percent_on_the_guest": 88}}, "0": {"no_atom_moved_in_this_functional": true, "nearest_atoms_Å": {"O": [1.82, 1.84, 2.21, 2.23], "Al": [2.16, 2.22, 2.26]}, "largest_move_of_a_host_atom_Å": 0.45, "the_cell's_moment_μB": 0, "highest_filled_orbital": {"eV": 4.31, "percent_on_the_guest": 85}, "lowest_empty_orbital": {"eV": 7.62, "percent_on_the_guest": 24}}, "-2": {"nearest_atoms_Å": {"O": [1.97, 2.19, 2.34], "Al": [2.14, 2.14, 2.22, 2.24]}, "largest_move_of_a_host_atom_Å": 1.29, "the_cell's_moment_μB": 0, "highest_filled_orbital": {"eV": 4.77, "percent_on_the_guest": 53}, "lowest_empty_orbital": {"eV": 7.98, "percent_on_the_guest": 33}}}}, "HSE06": {"moments_and_shares": "Hirshfeld's and Voronoi's, in our DFT code", "by_charge": {"+3": {"nearest_atoms_Å": {"O": [1.83, 1.83, 1.88, 1.88, 1.96, 1.96], "Al": [2.28, 2.28]}, "largest_move_of_a_host_atom_Å": 0.35, "the_cell's_moment_μB": 1, "moment_on_the_guest_μB": 0.79, "highest_filled_orbital": {"eV": 0.13, "percent_on_the_guest": 27}, "lowest_empty_orbital": {"eV": 2.85, "percent_on_the_guest": 52}}, "+2": {"nearest_atoms_Å": {"O": [1.96, 1.96, 1.96, 1.96, 1.96, 1.96], "Al": [2.25, 2.25]}, "largest_move_of_a_host_atom_Å": 0.33, "the_cell's_moment_μB": 2, "moment_on_the_guest_μB": 1.6, "highest_filled_orbital": {"eV": 0.47, "percent_on_the_guest": 33}, "lowest_empty_orbital": {"eV": 6.32, "percent_on_the_guest": 77}}, "+1": {"nearest_atoms_Å": {"O": [2.0, 2.01, 2.01, 2.01, 2.12, 2.13], "Al": [2.18, 2.18]}, "largest_move_of_a_host_atom_Å": 0.26, "the_cell's_moment_μB": 1, "moment_on_the_guest_μB": 0.89, "highest_filled_orbital": {"eV": 3.86, "percent_on_the_guest": 77}, "lowest_empty_orbital": {"eV": 8.44, "percent_on_the_guest": 81}}, "0": {"nearest_atoms_Å": {"O": [1.83, 1.84, 2.21, 2.22], "Al": [2.15, 2.22, 2.26]}, "largest_move_of_a_host_atom_Å": 0.45, "the_cell's_moment_μB": 0, "highest_filled_orbital": {"eV": 4.1, "percent_on_the_guest": 74}, "lowest_empty_orbital": {"eV": 8.78, "percent_on_the_guest": 11}}, "-2": {"nearest_atoms_Å": {"O": [1.95, 2.15, 2.33], "Al": [2.15, 2.15, 2.23, 2.24]}, "largest_move_of_a_host_atom_Å": 1.32, "the_cell's_moment_μB": 0, "highest_filled_orbital": {"eV": 4.98, "percent_on_the_guest": 33}, "lowest_empty_orbital": {"eV": 9.02, "percent_on_the_guest": 18}}}}, "DD-RSH-CAM": {"moments_and_shares": "Hirshfeld's and Voronoi's, in our DFT code", "by_charge": {"+4": {"nearest_atoms_Å": {"O": [1.8, 1.8, 1.8, 1.81, 1.81, 1.81]}, "largest_move_of_a_host_atom_Å": 0.38, "the_cell's_moment_μB": 0, "highest_filled_orbital": {"eV": -0.33, "percent_on_the_guest": 0}, "lowest_empty_orbital": {"eV": 5.29, "percent_on_the_guest": 54}}, "+3": {"nearest_atoms_Å": {"O": [1.82, 1.82, 1.87, 1.87, 1.96, 1.96]}, "largest_move_of_a_host_atom_Å": 0.36, "the_cell's_moment_μB": 1, "moment_on_the_guest_μB": 0.97, "highest_filled_orbital": {"eV": -0.29, "percent_on_the_guest": 2}, "lowest_empty_orbital": {"eV": 5.12, "percent_on_the_guest": 54}}, "+2": {"nearest_atoms_Å": {"O": [1.96, 1.96, 1.96, 1.96, 1.96, 1.96], "Al": [2.26, 2.26]}, "largest_move_of_a_host_atom_Å": 0.33, "the_cell's_moment_μB": 2, "moment_on_the_guest_μB": 1.74, "highest_filled_orbital": {"eV": -0.12, "percent_on_the_guest": 11}, "lowest_empty_orbital": {"eV": 10.75, "percent_on_the_guest": 2}}, "+1": {"nearest_atoms_Å": {"O": [2.0, 2.0, 2.01, 2.01, 2.1, 2.11], "Al": [2.19, 2.19]}, "largest_move_of_a_host_atom_Å": 0.27, "the_cell's_moment_μB": 1, "moment_on_the_guest_μB": 0.93, "highest_filled_orbital": {"eV": 3.41, "percent_on_the_guest": 72}, "lowest_empty_orbital": {"eV": 10.82, "percent_on_the_guest": 3}}, "-2": {"nearest_atoms_Å": {"O": [1.96, 2.14, 2.31], "Al": [2.14, 2.14, 2.23, 2.28]}, "largest_move_of_a_host_atom_Å": 1.34, "the_cell's_moment_μB": 0, "highest_filled_orbital": {"eV": 5.46, "percent_on_the_guest": 30}, "lowest_empty_orbital": {"eV": 11.04, "percent_on_the_guest": 13}}}}}, "structure": {"host": {"relaxed_in": "r²SCAN", "relaxed_by": "our DFT code", "cell": {"a": 4.759, "c": 12.996}, "sites": [["Al", "12c", 0, 0, 0.1481], ["O", "18e", 0.3064, 0, 0.25]], "starting_structure": "a measured one from the Crystallography Open Database"}, "defect_in_r²SCAN": {"supercell_vectors_Å": [[-4.759, -8.244, 0.0], [-9.519, 0.0, 0.0], [-4.759, -2.748, -8.664]], "the_16_nearest_atoms_from_the_guest_by_charge_Å": {"+4": [["O", 0.78, 1.31, 1.05], ["O", -0.75, 1.33, -1.05], ["O", 0.75, -1.33, 1.05], ["O", -0.78, -1.31, -1.05], ["O", 1.52, -0.02, -1.05], ["O", -1.52, 0.02, 1.04], ["Al", 0.0, 0.0, 2.29], ["Al", 0.0, 0.0, -2.29], ["Al", -0.03, 2.85, 0.25], ["Al", -2.48, 1.4, -0.25], ["Al", 0.03, -2.85, -0.25], ["Al", 2.48, -1.4, 0.25], ["Al", 2.46, 1.45, -0.25], ["Al", -2.46, -1.45, 0.25], ["O", 3.08, 0.13, 1.07], ["O", 1.65, -2.6, -1.07]], "+3": [["O", -0.74, 1.34, -1.04], ["O", 0.73, -1.34, 1.04], ["O", -0.82, -1.34, -1.08], ["O", 0.82, 1.34, 1.08], ["O", 1.62, -0.05, -1.12], ["O", -1.62, 0.05, 1.12], ["Al", -0.03, 0.01, 2.27], ["Al", 0.03, -0.01, -2.27], ["Al", -0.01, 2.83, 0.26], ["Al", 2.47, -1.39, 0.23], ["Al", -2.47, 1.39, -0.23], ["Al", 0.01, -2.83, -0.26], ["Al", -2.45, -1.42, 0.27], ["Al", 2.45, 1.42, -0.27], ["O", -3.08, -0.13, -1.07], ["O", 3.08, 0.13, 1.07]], "+2": [["O", 1.63, -0.06, -1.11], ["O", -0.87, -1.38, -1.11], ["O", 0.87, 1.38, 1.11], ["O", -1.63, 0.06, 1.11], ["O", -0.76, 1.44, -1.11], ["O", 0.76, -1.44, 1.12], ["Al", 0.0, 0.0, -2.23], ["Al", 0.0, 0.0, 2.23], ["Al", 2.44, -1.4, 0.25], ["Al", 2.43, 1.41, -0.25], ["Al", -0.01, 2.81, 0.25], ["Al", -2.44, 1.4, -0.25], ["Al", 0.0, -2.81, -0.25], ["Al", -2.43, -1.41, 0.25], ["O", 1.44, 2.73, -1.07], ["O", -1.65, 2.61, 1.07]], "+1": [["O", -0.76, 1.47, -1.11], ["O", 0.76, -1.49, 1.1], ["O", -1.68, 0.07, 1.1], ["O", 1.68, -0.09, -1.11], ["O", 0.96, 1.49, 1.19], ["O", -0.95, -1.5, -1.2], ["Al", 0.02, 0.02, 2.17], ["Al", -0.02, -0.05, -2.17], ["Al", -2.42, 1.38, -0.25], ["Al", 0.01, 2.79, 0.27], ["Al", 2.42, -1.4, 0.24], ["Al", 2.43, 1.4, -0.23], ["Al", -2.42, -1.42, 0.22], ["Al", -0.01, -2.81, -0.28], ["O", 1.45, 2.73, -1.07], ["O", -1.64, 2.61, 1.08]], "0": [["O", 1.12, -0.48, -1.36], ["O", 0.07, 1.21, 1.39], ["Al", 1.83, 1.08, -0.39], ["O", 0.06, -1.93, 1.08], ["Al", -0.74, -0.39, 2.06], ["O", -1.48, 1.15, -1.2], ["Al", -0.7, -0.38, -2.11], ["Al", 1.74, -1.74, 0.2], ["Al", -0.67, 2.42, 0.22], ["O", -2.36, -0.27, 1.08], ["O", -1.59, -1.76, -1.16], ["O", 2.47, -0.24, 1.03], ["O", 0.8, 2.42, -1.14], ["Al", 1.68, 1.0, 2.36], ["Al", -0.67, -3.12, -0.28], ["Al", -3.06, 1.01, -0.29]], "-2": [["O", -1.2, -0.67, 1.41], ["Al", 0.43, -0.51, -2.04], ["Al", -1.87, 0.87, -0.6], ["O", 1.59, 0.85, 1.24], ["Al", 0.46, 2.15, 0.34], ["Al", 0.58, -0.57, 2.09], ["O", -0.45, -2.02, -1.09], ["O", -0.94, 0.9, -2.14], ["O", 2.27, -0.7, -1.08], ["O", 1.27, -2.05, 1.12], ["Al", -1.89, -1.93, 0.28], ["O", -1.15, 2.19, 1.23], ["O", -2.67, -0.75, -1.08], ["Al", 2.86, 0.82, -0.21], ["Al", -1.84, 0.84, 2.33], ["O", 1.97, 2.19, -1.06]]}}}, "notes": {"on all the methods": ["Charges from +4 to −2 were calculated, in a supercell of 80 atoms whose images lie 9.5 Å apart. There, at one mean-value k-point, away from Γ, VASP relaxed 88 defect structures with PBEsol, and then, with r²SCAN, the best at each charge that the defect held. A relaxation stops, often at its first step in the second functional, once it is predicted to gain under 4 meV more in the first or 8 meV in the second (16 after its first step), and that gain is counted. One that runs out of steps may have up to 50 meV left. The size correction (after Kumagai and Oba) uses a static permittivity of 9.4 to 11.4 by axis. Of the structures in PBEsol, 52 began from random places, at charges of +4, +3, +2, +1, 0, −1 and −2. Where PBEsol left other forms near the best there, the lowest few were relaxed in r²SCAN too. Last, eight in PBEsol began from the best structure of a nearby charge. That stage found no clearly lower state that is counted.", "Only its likeliest places and some random ones were calculated, so a lower one may have been missed.", "A guest that takes a host atom's site, and leaves that atom between the others, can count as this defect too, but the search often misses such forms. The values aren't compared with those of the two as separate defects, which may cost less.", "Only the nearest neighbours are listed, so longer bonds may be left out.", "Every value leaves out spin–orbit coupling, which in r²SCAN hardly changes the host's gap.", "The host was relaxed with its symmetry kept. On a coarser k-mesh that both codes took, VASP's gap with the supercell's PAW files differs from our DFT code's in HSE06 by −0.025 eV (−0.3%), and in DD-RSH-CAM by −0.117 eV (−1.2%). The conduction-band bottom is set by our DFT code's gap, so depths below it from VASP's cells would change by as much against VASP's own.", "DD-RSH-CAM's share of exact exchange comes from the electronic permittivity in r²SCAN, and wasn't made self-consistent. Fitted to the screening in the random-phase approximation on r²SCAN's bands, its inverse range is 1.56 Å⁻¹.", "The search can still miss a lower structure. In 91 settled defects of a random sample, twelve further random starting structures at each charge that they held lowered the least energy at some Fermi level by over 0.1 eV in 11, in r²SCAN's first supercell. The median of those falls was 0.4 eV (17% of the gap), and the largest 1.9 eV. Counting unstable charges too, 27 of 424 states fell by over 0.1 eV. This record's values include no such further random structures.", "To scale any error here, 0.1 eV is 1.2% of this crystal's gap in HSE06. The tests and other runs of ours that the methods' notes cite mostly used earlier builds of the programs."], "on r²SCAN": ["Aligned by the mean electrostatic potential, HSE06's valence-band top lies 0.88 eV below r²SCAN's, and its conduction-band bottom 0.07 eV above r²SCAN's, whose gap is 7.15 eV with the supercell's settings. Unless it is said below, a deep level stays put while those edges move, so its depth changes by that edge's shift.", "With r²SCAN, VASP also relaxed the states that are stable or nearly so in a larger supercell, of 190 atoms whose images lie 12.7 Å apart, and corrected them likewise. That changed their energies by −0.12 eV at +4, −0.05 eV at +3, −0.04 eV at +2, −0.01 eV at +1, −0.06 eV at 0, −0.11 eV at −1 and −0.18 eV at −2. The results include those changes, while the structures and the relaxation that follows a capture are the first cell's. Any other charge takes the change of the nearest one that was repeated. Counting from the valence-band top, the first cell alone gave (+4/+3) at 0.42 eV; (+3/+2) at 0.98 eV; (+2/+1) at 4.62 eV; (+1/0) at 5.87 eV; (0/−2) at 7.51 eV.", "The level (0/−2) takes more than one electron at once (negative U), and there the charge −1 lies 0.47 eV higher.", "At a charge of +2, with two unpaired electrons and 78% of the atoms' spin on one Ni, it has 6 O at 1.97 Å and 2 Al at 2.23 Å. At a charge of +1, with one unpaired electron and 85% of the atoms' spin on one Ni, it has 6 O at 2.00 to 2.15 Å and 2 Al at 2.17 Å. At a charge of +3, with one unpaired electron and 71% of the atoms' spin on one Ni, it has 6 O at 1.85 to 1.97 Å. At a charge of +4, it has 6 O at 1.85 Å. At a charge of 0, it has 3 O at 1.82 to 2.21 Å and 2 Al at 2.16 to 2.22 Å.", "At a charge of +1 the defect can capture a hole from the valence-band top, which frees 4.65 eV. The atoms then move, by 1.4 amu^½ Å in mass-weighted distance, and give 1.45 eV to phonons, so the emission peaks at 3.20 eV. Of that relaxation, 0.47 eV is the correction for the cell's size, mostly for the ions' polarisation beyond it. The motion and its forces are only those within the cell. By the forces that set off that motion, the phonons' mean energy is 80 meV, and so the Huang–Rhys factor is 18. That makes the band 0.80 eV wide at half its height in the cold, and 0.84 eV at 300 K. The two states' parabolas cross 1.8 eV up, which is the classical barrier to capture without light. Any error in HSE06's gap passes into these energies. Stiff modes rule the phonons' mean energy, so the Huang–Rhys factor is a lower bound. This isn't the light of a transition within Ni's own d or f shells, which wasn't calculated. The hole is taken from its band's edge, though by this method it first traps itself in this crystal, by 0.80 eV, which would lower the zero-phonon line by as much. In our tests of an earlier version of this method in GaN, emission peaks were 0.15 to 0.9 eV too low, or 4 to 26% of its gap.", "Where Ni has a partly filled d or f shell, its levels are less sure, since r²SCAN misplaces such a shell.", "With the Fermi level less than 1.43 eV above the valence-band top its energy is below zero, so it would form until it had pushed the Fermi level back.", "The size correction reaches 4.2 eV in the first supercell, so the energy at a charge of +4 and +3 is less sure. The level (+4/+3) lies inside r²SCAN's own valence band, and would leave the gap if it moved with that edge to HSE06's. By this method, the last hole at a charge of +4 is bound hardly more deeply, if at all, than one that traps itself in the perfect crystal, which gains 0.80 eV with its self-interaction avoided. So it may belong or pass to the host, and that charge may not be stable. Its structure at a charge of −2 isn't described here, and may differ by bonds that are broken or made. HSE06 often makes so wide a gap too narrow, by a few tenths of an eV or, in the widest, by over 2 eV, so levels may lie further from one edge or both than is given, and one just inside the true gap may be missed. The edges' error also passes into the formation energies of charged states, and of those with a shallow or localised carrier.", "The chemical potentials rest on energies at 0 K in r²SCAN, by our DFT code, of the elements, the host and any competing phases, each relaxed within its symmetry and searched for lower magnetic states in small cells. Those phases were picked from lists of known and predicted crystals by earlier calculations and learned potentials' estimates, so one may have been missed. Unmeasured cells that seem to be only the host with a little of the guest weren't counted."], "on HSE06": ["Our DFT code then relaxed the perfect cell and seven of the defect's structures in HSE06, on the same lattice. The perfect cell's atoms hardly moved. The valence-band top and the gap of 8.12 eV are HSE06's by our DFT code for the crystal's own cell, whose atoms were relaxed likewise, but on a k-mesh and with its symmetry kept. That widened the gap by 0.01 eV.", "At each structure's end our DFT code searched for a lower electronic state, with the net spin free. The atoms were held in that search, so it can miss a state that is lower only once they have moved. For the states that count it found none more than 0.03 eV lower.", "With r²SCAN, VASP also relaxed the states that are stable or nearly so in a larger supercell, of 190 atoms whose images lie 12.7 Å apart, and corrected them likewise. That changed their energies by −0.12 eV at +4, −0.05 eV at +3, −0.04 eV at +2, −0.01 eV at +1, −0.06 eV at 0, −0.11 eV at −1 and −0.18 eV at −2. HSE06 wasn't run in that cell, and its energies at those charges are given the same changes. Any other charge takes the change of the nearest one that was repeated.", "As the Fermi level rises through the gap, the defect's charge goes from +3 to +2, then +1, then 0, then −2. (+3/+2) lies 0.47 eV above the valence-band top and 7.65 eV below the conduction-band bottom. (+2/+1) lies 4.51 eV above the valence-band top and 3.61 eV below the conduction-band bottom. (+1/0) lies 6.19 eV above the valence-band top and 1.93 eV below the conduction-band bottom. (0/−2) lies 7.40 eV above the valence-band top and 0.72 eV below the conduction-band bottom. It takes more than one electron at once (negative U), and there the charge −1 lies 0.61 eV higher.", "Counting from the valence-band top, the study from r²SCAN's energies, in HSE06's gap of 8.11 eV on r²SCAN's structure, has (+4/+3) at 0.49 eV; (+3/+2) at 0.99 eV; (+2/+1) at 4.65 eV; (+1/0) at 5.81 eV; (0/−2) at 7.45 eV.", "At a charge of +2, with two unpaired electrons and 80% of the atoms' spin on one Ni, it has 6 O at 1.96 Å and 2 Al at 2.25 Å. At a charge of +3, with one unpaired electron and 73% of the atoms' spin on one Ni, it has 6 O at 1.83 to 1.96 Å. At a charge of +1, with one unpaired electron and 86% of the atoms' spin on one Ni, it has 6 O at 2.00 to 2.13 Å and 2 Al at 2.18 Å. At a charge of 0, it has 4 O at 1.83 to 2.22 Å and 2 Al at 2.15 to 2.22 Å. At a charge of −2, it has 3 O at 1.95 to 2.33 Å and 4 Al at 2.15 to 2.24 Å, and one O atom has moved 1.3 Å away from it.", "The defect's own relaxation in HSE06 gained 0.04 eV at +4, 0.02 eV at +3, 0.01 eV at +2, 0.01 eV at +1, 0.01 eV at 0, 0.01 eV at −1 and 0.04 eV at −2.", "At a charge of +1 the defect can capture a hole from the valence-band top, which frees 4.51 eV. The atoms then move, by 1.4 amu^½ Å in mass-weighted distance, and give 1.53 eV to phonons, so the emission peaks at 2.98 eV. Of that relaxation, 0.53 eV is the correction for the cell's size, mostly for the ions' polarisation beyond it. The motion and its forces are only those within the cell. By the forces that set off that motion, the phonons' mean energy is 84 meV, and so the Huang–Rhys factor is 18. That makes the band 0.85 eV wide at half its height in the cold, and 0.88 eV at 300 K. The two states' parabolas cross 1.4 eV up, which is the classical barrier to capture without light. Any error in HSE06's gap passes into these energies. Stiff modes rule the phonons' mean energy, so the Huang–Rhys factor is a lower bound. This isn't the light of a transition within Ni's own d or f shells, which wasn't calculated. This hybrid's light, as it's calculated here, wasn't checked against measurement.", "Where Ni has a partly filled d or f shell, its levels are less sure, since its starting structures and spins come from semilocal functionals, and a hybrid too can misplace such a shell.", "HSE06 often makes so wide a gap too narrow, by a few tenths of an eV or, in the widest, by over 2 eV, so levels may lie further from one edge or both than is given, and one just inside the true gap may be missed."], "on DD-RSH-CAM": ["Our DFT code then relaxed the perfect cell and seven of the defect's structures in DD-RSH-CAM, on the same lattice. The perfect cell's atoms hardly moved. The valence-band top and the gap of 9.99 eV are DD-RSH-CAM's by our DFT code for the crystal's own cell, whose atoms were relaxed likewise, but on a k-mesh and with its symmetry kept. That widened the gap by 0.01 eV. DD-RSH-CAM's share of exact exchange falls from 100% at short range to 32% at long range, which is the inverse of the crystal's electronic permittivity, and is half way between at 0.3 Å.", "At each structure's end our DFT code searched for a lower electronic state, with the net spin free. The atoms were held in that search, so it can miss a state that is lower only once they have moved. For the states that count it found none more than 0.03 eV lower.", "With r²SCAN, VASP also relaxed the states that are stable or nearly so in a larger supercell, of 190 atoms whose images lie 12.7 Å apart, and corrected them likewise. That changed their energies by −0.12 eV at +4, −0.05 eV at +3, −0.04 eV at +2, −0.01 eV at +1, −0.06 eV at 0, −0.11 eV at −1 and −0.18 eV at −2. DD-RSH-CAM wasn't run in that cell, and its energies at those charges are given the same changes. Any other charge takes the change of the nearest one that was repeated.", "As the Fermi level rises through the gap, the defect's charge goes from +4 to +3, then +2, then +1, then −2. (+4/+3) lies 0.23 eV above the valence-band top and 9.76 eV below the conduction-band bottom. (+3/+2) lies 0.84 eV above the valence-band top and 9.15 eV below the conduction-band bottom. (+2/+1) lies 6.76 eV above the valence-band top and 3.23 eV below the conduction-band bottom. (+1/−2) lies 8.89 eV above the valence-band top and 1.10 eV below the conduction-band bottom. It takes more than one electron at once (negative U), and there the charge 0 lies 0.14 eV higher and −1 lies 0.79 eV higher.", "Counting from the valence-band top, the study from r²SCAN's energies, in HSE06's gap of 8.1 eV, has (+4/+3) at 0.49 eV; (+3/+2) at 0.99 eV; (+2/+1) at 4.65 eV; (+1/0) at 5.81 eV; (0/−2) at 7.45 eV. That puts (+4/+3) 7.62 eV, (+3/+2) 7.12 eV, (+2/+1) 3.46 eV, (+1/0) 2.30 eV and (0/−2) 0.66 eV below HSE06's conduction-band bottom.", "At a charge of +2, with two unpaired electrons and 86% of the atoms' spin on one Ni, it has 6 O at 1.96 Å and 2 Al at 2.26 Å. At a charge of +3, with one unpaired electron and 77% of the atoms' spin on one Ni, it has 6 O at 1.82 to 1.96 Å. At a charge of +1, with one unpaired electron and 89% of the atoms' spin on one Ni, it has 6 O at 2.00 to 2.11 Å and 2 Al at 2.19 Å. At a charge of +4, it has 6 O at 1.81 Å. At a charge of −2, it has 3 O at 1.96 to 2.31 Å and 4 Al at 2.14 to 2.28 Å, and one O atom has moved 1.3 Å away from it.", "At a charge of 0 it can rearrange, but the best such structure that was found misses being stable by 0.14 eV where it comes nearest: it has 4 O at 1.83 to 2.21 Å and 2 Al at 2.13 to 2.22 Å.", "The defect's own relaxation in DD-RSH-CAM gained 0.19 eV at +4, 0.08 eV at +3, 0.05 eV at +2, 0.02 eV at +1, 0.04 eV at 0, 0.05 eV at −1 and 0.12 eV at −2.", "At a charge of +1 the defect can capture a hole from the valence-band top, which frees 6.76 eV. The atoms then move, by 1.3 amu^½ Å in mass-weighted distance, and give 1.53 eV to phonons, so the emission peaks at 5.23 eV. Of that relaxation, 0.52 eV is the correction for the cell's size, mostly for the ions' polarisation beyond it. The motion and its forces are only those within the cell. By the forces that set off that motion, the phonons' mean energy is 87 meV, and so the Huang–Rhys factor is 18. That makes the band 0.86 eV wide at half its height in the cold, and 0.89 eV at 300 K. The two states' parabolas cross 4.5 eV up, which is the classical barrier to capture without light. Any error in DD-RSH-CAM's gap passes into these energies. Stiff modes rule the phonons' mean energy, so the Huang–Rhys factor is a lower bound. This isn't the light of a transition within Ni's own d or f shells, which wasn't calculated. This hybrid's light, as it's calculated here, wasn't checked against measurement.", "Where Ni has a partly filled d or f shell, its levels are less sure, since its starting structures and spins come from semilocal functionals, and a hybrid too can misplace such a shell. That near the valence-band top, and at so high a charge, (+4/+3) may not lie in the gap at all, given the error of the correction for the cell's size.", "In the study in r²SCAN, the last hole at a charge of +4 is bound hardly more deeply, if at all, than one that traps itself in the perfect crystal, which gains 0.80 eV with its self-interaction avoided. So it may belong or pass to the host, and that charge may not be stable. In our tests on oxides of Zn, Cd or main-group metals, DD-RSH-CAM's gap was usually wider than the measured one, in nine of them by 0.7 eV on average. So this gap may be too wide, and levels may lie nearer one edge or both than is given."]}, "run_times": ["HSE06 single point, with a search for lower states, in our DFT code (80 atoms): 145 s on 8 vCPUs (AMD EPYC).", "HSE06 relaxation, with a search for lower states, in our DFT code, 6 runs (80 to 81 atoms): 60 to 860 s each on 8 vCPUs (AMD EPYC, Intel Xeon).", "HSE06 band edges of the host in our DFT code (10 atoms): 10 s on 16 vCPUs (AMD EPYC).", "HSE06 relaxation of the host's own cell in our DFT code (10 atoms): 27 s on 8 vCPUs (Intel Xeon).", "HSE06 band edges of the host in our DFT code (10 atoms): 23 s on 8 vCPUs (AMD EPYC).", "HSE06 relaxation, with a search for lower states, in our DFT code, 2 runs (81 atoms): 18 to 37 s each on one H200.", "DD-RSH-CAM single point, with a search for lower states, in our DFT code (80 atoms): 190 s on 8 vCPUs (AMD EPYC).", "DD-RSH-CAM relaxation, with a search for lower states, in our DFT code, 3 runs (80 to 81 atoms): 142 to 1,319 s each on 8 vCPUs (AMD EPYC, Intel Xeon).", "DD-RSH-CAM band edges of the host in our DFT code (10 atoms): 16 s on 16 vCPUs (AMD EPYC).", "DD-RSH-CAM relaxation of the host's own cell in our DFT code (10 atoms): 128 s on 8 vCPUs (Intel Xeon).", "DD-RSH-CAM band edges of the host in our DFT code (10 atoms): 110 s on 8 vCPUs (Intel Xeon).", "DD-RSH-CAM relaxation, with a search for lower states, in our DFT code, 5 runs (81 atoms): 28 to 37 s each on one H200.", "HSE06 single point, with a search for lower states, in our DFT code (81 atoms): 13 s on one H200.", "DD-RSH-CAM single point, with a search for lower states, in our DFT code (81 atoms): 36 s on one H200.", "HSE06 single point of a reference in our DFT code (1 atoms): 104 s on 8 vCPUs (AMD EPYC).", "r²SCAN single point, with a search for lower states, in our DFT code, 7 runs (80 to 81 atoms): 33 to 89 s each on 8 vCPUs (AMD EPYC, Intel Xeon).", "r²SCAN single point of a reference in our DFT code (1 atoms): 5 s on 8 vCPUs (AMD EPYC).", "G₀W₀ of the host in our DFT code (10 atoms): 29 s on 16 vCPUs (Intel Xeon).", "G₀W₀ of a doped supercell in our DFT code, 3 runs (81 atoms): 42 to 50 s each on 16 vCPUs (AMD EPYC, Intel Xeon)."]}